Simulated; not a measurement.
{"material": "amorphous Co₆₈Y₁₉Al₇B₆", "nominal_atomic_percent": {"Al": 7.0, "B": 6.0, "Co": 68.0, "Y": 19.0}, "how_its_cells_were_made": "The learned potential PET-OMat-S 1.0 cooled 4 melts of about 100 atoms (starting temperature 3100 to 3500 K) at 85 to 96 K/ps, with its pressure corrected to DFT's, to 45% of their starting temperature, and then to 300 K in a few ps. VASP, in r²SCAN at one k-point, with collinear spin from a ferromagnetic start, then relaxed each glass's atoms and volume at 0 K. So fast a quench leaves more disorder than a real glass has, and the composition may really crystallise or unmix.", "cell": "Number 2 of 4. One cell's values scatter about the glass's.", "atoms_in_the_cell": {"Al": 7, "B": 6, "Co": 68, "Y": 19}, "structure": {"method": "A learned potential's quench, relaxed in r²SCAN by VASP.", "cubic_cell_side_angstrom": 11.314, "positions_angstrom": {"Al": [[3.57, 0.01, 6.66], [5.99, 3.95, 2.25], [9.22, 6.8, 2.72], [4.47, 4.74, 7.57], [9.29, 9.32, 7.31], [9.21, 2.48, 4.32], [2.45, 3.42, 10.49]], "B": [[3.51, 8.28, 8.71], [5.73, 10.08, 8.83], [3.49, 1.51, 1.9], [3.99, 5.01, 1.51], [7.18, 7.49, 9.83], [3.85, 6.65, 1.0]], "Co": [[10.79, 10.17, 11.27], [1.67, 9.11, 9.57], [3.63, 7.63, 10.58], [2.59, 3.3, 8.06], [11.2, 7.99, 3.36], [2.53, 9.06, 7.18], [10.79, 10.55, 9.01], [4.9, 9.07, 7.28], [10.23, 4.92, 9.66], [6.25, 0.03, 7.4], [3.51, 0.43, 4.21], [11.2, 4.46, 7.59], [7.05, 8.68, 8.25], [4.19, 3.12, 0.9], [2.01, 4.78, 6.52], [1.43, 11.06, 8.01], [10.18, 5.94, 0.56], [3.66, 7.01, 6.95], [2.13, 4.04, 2.01], [6.43, 9.31, 1.4], [5.02, 1.94, 3.22], [7.88, 1.2, 6.32], [7.8, 5.37, 1.33], [3.42, 9.95, 11.26], [4.76, 2.92, 9.75], [1.87, 4.43, 4.27], [5.22, 7.05, 8.75], [2.9, 1.28, 8.84], [5.57, 0.87, 5.28], [4.29, 8.54, 1.51], [2.05, 5.59, 0.4], [2.93, 6.29, 2.82], [4.1, 10.88, 1.97], [6.11, 5.05, 9.32], [10.76, 6.75, 7.23], [7.83, 6.66, 4.93], [0.25, 3.04, 2.98], [4.19, 5.21, 10.68], [3.7, 10.33, 9.03], [2.38, 2.17, 3.48], [3.73, 2.89, 5.5], [9.57, 2.88, 6.9], [3.43, 1.01, 11.14], [1.42, 11.23, 10.61], [5.73, 8.93, 10.48], [8.94, 3.68, 0.01], [3.98, 5.61, 5.13], [10.97, 0.97, 3.77], [4.92, 2.07, 7.4], [7.92, 7.72, 0.59], [7.92, 2.75, 2.19], [6.5, 3.94, 11.27], [4.03, 4.1, 3.38], [5.91, 10.67, 3.2], [9.92, 0.56, 7.29], [9.31, 11.26, 5.01], [0.33, 8.71, 7.75], [1.64, 2.05, 0.96], [8.05, 5.66, 10.39], [9.82, 4.2, 2.18], [5.79, 6.94, 6.03], [0.21, 4.01, 0.38], [7.44, 0.92, 3.77], [5.31, 0.69, 9.46], [8.03, 4.81, 3.55], [0.46, 5.69, 2.46], [5.87, 6.66, 0.03], [9.78, 7.96, 5.21]], "Y": [[6.43, 3.69, 5.32], [6.19, 1.05, 0.81], [10.05, 1.39, 1.13], [8.09, 10.53, 9.91], [0.49, 10.15, 5.41], [7.1, 9.5, 5.39], [9.99, 7.82, 9.88], [8.14, 6.09, 7.59], [1.44, 7.07, 5.28], [1.79, 6.18, 8.98], [7.54, 2.66, 8.89], [0.98, 2.08, 6.0], [5.91, 6.83, 2.98], [1.44, 10.97, 2.25], [3.87, 8.98, 4.42], [1.39, 8.07, 0.94], [11.29, 2.15, 9.36], [10.4, 5.02, 4.95], [9.09, 9.79, 2.48]]}}, "density": {"method": "The volume that VASP's r²SCAN gave after the learned potential's quench.", "known_error": "Against 31 measured amorphous metals it was 3% high on average, and its root-mean-square error in a change was 9%.", "g_per_cm3": 6.82}}